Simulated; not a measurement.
{"series": "Hf0.5Zr0.5O2 with 2 Mg on cation sites and 2 anion vacancies, in a cell of 32 formula units, as a (111) film", "what_changes": "the strain", "about": "These values are gathered from the members' own records, and the series may have further members that aren't given here. A pair of members is compared in the methods that have both. The methods disagree on it if two put it in opposite orders, each by more than any stated margin, and it's otherwise too close to tell if one is within that margin. Signs are counted likewise. A percentage is null where the mean size is within the margin. Agreement between methods doesn't show that they're right.", "quantities": [{"quantity": "the monoclinic (P2₁/c) phase's energy over that of the polar phase in the film's named orientation, in meV per formula unit"}, {"quantity": "the tetragonal (P4₂/nmc) phase's energy over that of the polar phase in the film's named orientation, in meV per formula unit"}, {"quantity": "the best-oriented polar phase's energy over that of the polar phase in the film's named orientation, in meV per formula unit"}, {"quantity": "the polar phase's gap, in eV", "methods_and_checks": ["DFT, from structures that the learned potential PET-MAD proposed. Each semilocal functional has its own relaxations, and any other method is a single point on those of r²SCAN+rVV10. A film is a bulk cell, strained from its own composition's stress-free polar phase. The gap counts a defect's level. The nearest checks against measurements follow. The HSE06 gap, against a film of Hf0.5Zr0.5O2: 6% too high on 1 value (mark 10%). This met our marks."], "agreement": {"margin": 0.03, "all methods": {"on_each_pair's_order": {"agree": 0, "disagree": 0, "too_close_to_tell": 3}}, "r²SCAN against r²SCAN+rVV10": {"on_each_pair's_order": {"agree": 0, "disagree": 0, "too_close_to_tell": 3}, "mean_difference": 0.0367, "mean_absolute_difference_as_percent_of_the_mean_size": 0.9}, "PBEsol against r²SCAN+rVV10": {"on_each_pair's_order": {"agree": 0, "disagree": 0, "too_close_to_tell": 3}, "mean_difference": -0.473, "mean_absolute_difference_as_percent_of_the_mean_size": 11.1}, "LDA against r²SCAN+rVV10": {"on_each_pair's_order": {"agree": 0, "disagree": 0, "too_close_to_tell": 3}, "mean_difference": -0.467, "mean_absolute_difference_as_percent_of_the_mean_size": 10.9}, "HSE06 against r²SCAN+rVV10": {"on_each_pair's_order": {"agree": 0, "disagree": 0, "too_close_to_tell": 3}, "mean_difference": 1.13, "mean_absolute_difference_as_percent_of_the_mean_size": 26.4}}}, {"quantity": "the barrier to uniform reversal by the tetragonal structure, in meV per formula unit"}, {"quantity": "the barrier to uniform reversal across the cation planes, in meV per formula unit"}, {"quantity": "the barrier on the lowest free path found, in meV per formula unit"}, {"quantity": "the polarisation that reverses by the tetragonal structure, in μC/cm²", "methods_and_checks": ["DFT, from structures that the learned potential PET-MAD proposed. Each semilocal functional has its own relaxations, and any other method is a single point on those of r²SCAN+rVV10. A film is a bulk cell, strained from its own composition's stress-free polar phase. The nearest checks against measurements follow, for r²SCAN+rVV10. The polarisation by the tetragonal route, against spontaneous ones inferred from Y-doped HfO2 films: 12% off on 3 values (mark 20%). This met our marks. That polarisation, against √3 times the remanent one of (111) HfO2 films with Ce, Y or Zr: 2.1 times as large on 5 values (mark 20%); the changes are 46% off; 2 of 2 go the right way. This missed our marks. A remanent value counts only the part of a film that is polar and switches."], "agreement": {"margin": 0.3, "all methods": {"on_each_pair's_order": {"agree": 3, "disagree": 0}}, "r²SCAN against r²SCAN+rVV10": {"on_each_pair's_order": {"agree": 3, "disagree": 0}, "mean_difference": -1.07, "mean_absolute_difference_as_percent_of_the_mean_size": 2.4}, "PBEsol against r²SCAN+rVV10": {"on_each_pair's_order": {"agree": 3, "disagree": 0}, "mean_difference": 0.8, "mean_absolute_difference_as_percent_of_the_mean_size": 1.8}, "LDA against r²SCAN+rVV10": {"on_each_pair's_order": {"agree": 3, "disagree": 0}, "mean_difference": 1.83}}}, {"quantity": "the polarisation that reverses across the cation planes, in μC/cm²", "methods_and_checks": ["DFT, from structures that the learned potential PET-MAD proposed. Each semilocal functional has its own relaxations, and any other method is a single point on those of r²SCAN+rVV10. A film is a bulk cell, strained from its own composition's stress-free polar phase. The nearest checks against measurements follow, for r²SCAN+rVV10. The polarisation by the tetragonal route, against spontaneous ones inferred from Y-doped HfO2 films: 12% off on 3 values (mark 20%). This met our marks. That polarisation, against √3 times the remanent one of (111) HfO2 films with Ce, Y or Zr: 2.1 times as large on 5 values (mark 20%); the changes are 46% off; 2 of 2 go the right way. This missed our marks. A remanent value counts only the part of a film that is polar and switches."], "agreement": {"margin": 0.3, "all methods": {"on_each_pair's_order": {"agree": 2, "disagree": 0, "too_close_to_tell": 1}}, "r²SCAN against r²SCAN+rVV10": {"on_each_pair's_order": {"agree": 2, "disagree": 0, "too_close_to_tell": 1}, "mean_difference": 0.667, "mean_absolute_difference_as_percent_of_the_mean_size": 0.9}, "PBEsol against r²SCAN+rVV10": {"on_each_pair's_order": {"agree": 2, "disagree": 0, "too_close_to_tell": 1}}, "LDA against r²SCAN+rVV10": {"on_each_pair's_order": {"agree": 2, "disagree": 0, "too_close_to_tell": 1}, "mean_difference": 0.0667, "mean_absolute_difference_as_percent_of_the_mean_size": 0.3}}}]}